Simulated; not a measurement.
{"formula": "ScHfIrPt", "space_group": "F-43m", "property": "relaxed structure and formation energy", "method": {"name": "r²SCAN", "program": "our DFT code", "known_error": "On alloys and other crystals with few anions or none in our tests, it missed measured formation enthalpies by 0.05 eV per atom and volumes by 1.5% on average. Its competing phases and elements may have used any of our builds. Put on one zero, their energies agreed within 0.13 meV per atom in nine of ten, but about one magnetic run in fifty ended in another state."}, "notes": ["A learned potential took the relaxation's first steps, and DFT finished it. No distortion of lower symmetry was looked for, except any that an order of spins or orbitals brings, so the crystal may be unstable against one.", "The values with spin–orbit coupling rest on a further run, with no atom moved. All the others leave it out. In our tests on six compounds, our DFT code and VASP differed by 0.01 eV per atom on average in the coupling's effect on the formation energy.", "The hull is built from a list of measured and predicted phases of these elements, in the same method. Most of those were relaxed by a learned potential and then loosely by DFT, which in a few left the potential's cell as it was.", "In our tests the cohesive energies of 22 transition metals missed by 0.4 eV per atom on average, and a compound carries its elements' errors in proportion.", "The states at the Fermi level are averaged over about 0.1 eV.", "The formation energy is relative to hcp Sc (ferromagnetic in r²SCAN, unlike the real metal; the moments lower that metal by about 40 meV per Sc atom), hcp Hf, fcc Ir and fcc Pt.", "Our list of phases has no other structure of this formula, so none was compared."], "structure": {"cell": {"a": 6.547}, "sites": [["Sc", "4a", 0, 0, 0], ["Hf", "4b", 0.5, 0.5, 0.5], ["Ir", "4c", 0.25, 0.25, 0.25], ["Pt", "4d", 0.75, 0.75, 0.75]], "relaxed_in": "r²SCAN", "before_relaxation": {"source": "a calculated one from the Alexandria database", "space_group": "F-43m", "cell": {"a": 6.577}, "sites": [["Sc", "4a", 0, 0, 0], ["Hf", "4b", 0.5, 0.5, 0.5], ["Ir", "4c", 0.25, 0.25, 0.25], ["Pt", "4d", 0.75, 0.75, 0.75]]}}, "values": {"formation_energy_eV_per_atom": -1.086, "energy_above_hull_meV_per_atom": 100, "cohesive_energy_eV_per_atom": 6.88, "band_gap_eV": 0.0, "states_at_fermi_level_per_eV_per_atom": 0.65, "unenhanced_sommerfeld_coefficient_mJ_per_K2_per_mol_of_atoms": 1.53, "density_g_per_cm3": 14.46, "volume_Å3_per_atom": 17.54, "magnetic_order": "none", "formation_energy_with_spin_orbit_eV_per_atom": -1.07, "band_gap_with_spin_orbit_eV": 0.0, "states_at_fermi_level_with_spin_orbit_per_eV_per_atom": 0.67, "dimensions_of_bonding": 3, "is_polar": false, "nearest_neighbours_Å": {"Hf–Ir": 2.83, "Hf–Pt": 2.83, "Sc–Ir": 2.83}, "neighbours": {"Sc": "4 Ir at 2.83 Å, 4 Pt at 2.83 Å and 6 Hf at 3.27 Å", "Hf": "4 Ir at 2.83 Å, 4 Pt at 2.83 Å and 6 Sc at 3.27 Å", "Ir": "4 Sc at 2.83 Å, 4 Hf at 2.83 Å and 6 Pt at 3.27 Å", "Pt": "4 Hf at 2.83 Å, 4 Sc at 2.83 Å and 6 Ir at 3.27 Å"}, "lowest_mixture_of_other_formulas": [{"formula": "HfIr", "space_group": "Cmcm", "share_of_atoms": 0.5, "formation_energy_eV_per_atom": -1.053, "structure_is_by_analogy": true}, {"formula": "ScPt", "space_group": "Cmcm", "share_of_atoms": 0.5, "formation_energy_eV_per_atom": -1.32, "structure_is_from": "OQMD"}], "energy_above_that_mixture_meV_per_atom": 100}, "notes_on_the_results": {"notes": ["The ScPt in the mixture lies 15 meV per atom below a measured form, which is in space group Pm-3m (COD 1523662).", "No lower state came from starting with parallel or opposed spins."]}, "run_times": {"relaxation_and_ground_state": ["The learned potential PET-MAD, first guess at the structure, which DFT may not use (4 atoms): 11 s on 4 vCPUs (Intel Xeon).", "Our DFT code, r²SCAN single point, 8 runs: from 6 s (4 atoms, 5×5×5 k-mesh, spin-polarised) to 19 s (8 atoms, 256 k-points, spin-polarised, light settings) on 4 vCPUs, summing to 80 s.", "Our DFT code, r²SCAN relaxation, 2 runs (4 atoms, 4 steps): 9 s (8×8×8 k-mesh) and 26 s (15×15×15 k-mesh) on 4 vCPUs.", "Our DFT code, r²SCAN single point with band energies (4 atoms, 9×9×9 k-mesh, bands at 108 k-points): 15 s on 4 vCPUs (Intel Xeon).", "Our DFT code, r²SCAN single point with density of states (4 atoms, 2,000 k-points): 23 s on 4 vCPUs (Intel Xeon).", "Our DFT code, r²SCAN+SOC single point with density of states (4 atoms, 2,000 k-points): 8 s on 16 vCPUs (AMD EPYC).", "Together these used 13 vCPU-minutes."]}}